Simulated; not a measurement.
{"formula": "Sc2CuAgSn2", "space_group": "P3m1", "property": "Bader charges", "method": {"name": "r²SCAN, with Bader's analysis of the density", "program": "our DFT code", "known_error": "In our tests on over 100 crystals, our DFT code's and VASP's mean charges of an element differed by 0.01 e in the median, and by about 0.3 e at most, in perchlorates, where our DFT code's match a calculation with all the electrons."}, "notes": ["Sites are numbered by element in the order of the structure's list, and are given only where an element's atoms differ by 0.05 e or more.", "A Bader charge is not an oxidation state: in a salt it's usually smaller, and in an alloy it also counts how the atoms share the space.", "Our own script averages the atoms' charges, and gives any maximum of the density on a bond between two like atoms of a non-metal or metalloid to those atoms.", "Electrons between the atoms, as in an electride, count as an atom's unless the density has a maximum there.", "The values leave out spin–orbit coupling."], "structure": {"cell": {"a": 4.484, "c": 7.001}, "sites": [["Sc", "1a", 0, 0, 0], ["Sc", "1a", 0, 0, 0.4909], ["Cu", "1b", "1/3", "2/3", 0.1656], ["Ag", "1c", "2/3", "1/3", 0.666], ["Sn", "1b", "1/3", "2/3", 0.7808], ["Sn", "1c", "2/3", "1/3", 0.2597]], "relaxed_in": "r²SCAN", "starting_structure": "a calculated one from the Open Quantum Materials Database"}, "values": {"mean_charges_e": {"Sc": 1.53, "Cu": -0.62, "Ag": -0.9, "Sn": -0.77}, "charges_of_unlike_sites_e": {"Sn1": -0.68, "Sn2": -0.86}, "mean_basin_volumes_Å3": {"Sc": 12.4, "Cu": 18.2, "Ag": 23.0, "Sn": 28.0}}, "ground_state": {"method": "r²SCAN", "program": "our DFT code", "energy_above_hull_meV_per_atom": 23, "magnetic_order": "none"}, "run_times": {"this_property": ["Our DFT code, r²SCAN single point with Bader charges (6 atoms, 847 k-points): 32 s on 4 vCPUs (AMD EPYC)."]}}